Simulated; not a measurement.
{"series": "A molecule breaks one of a surface atom's bonds (the etchant: H₂O₂; the proton's relay: none; the surface: Si(110), with one H on each top Si atom; the site: 1; the atom's end groups: F₂; the atom's bonds to the solid: 2; the earlier steps: 1 × HF; the kind of bond: one to the solid)", "what_changes": "the bond", "about": "These values are gathered from the members' own records, and the series may have further members that aren't given here. A pair of members is compared in the methods that have both. The methods disagree on it if two put it in opposite orders, each by more than any stated margin, and it's otherwise too close to tell if one is within that margin. Signs are counted likewise. A percentage is null where the mean size is within the margin. Agreement between methods doesn't show that they're right.", "quantities": [{"quantity": "the reaction energy, in eV", "methods_and_checks": ["Plane-wave PAW DFT on slabs in VASP 6.6.1, with no zero-point terms. A learned potential proposed the structures, r²SCAN+rVV10 converged them, and any other method is a single point on those. Where 17 saddles from the same search were set against experiments, mostly for small molecules on silicon and metals, r²SCAN+rVV10's energy from the gas was off by 0.38 eV on average (70% of their mean size), and too low in 16. Against seven measured activation energies of eliminations from silanes, halodisilanes and germanes in the gas, r²SCAN+rVV10 with zero-point terms was off by 0.18 eV on average (8%), and missed our mark on the changes between like reactions (0.28 eV off, or about 100% of their mean size). On those molecules ωB97M-V (7%) and CCSD(T) (5%) met our marks. The highest step of one atom's removal didn't predict the measured activation energies of eight whole etches of Si and SiO₂, and missed our mark. Three of those, all by halogens or their atoms, had a stage for which no path to a stable product was found, and the other five were off by 0.8 eV on average (about 80%). These checks, and any counts of repeated searches, are from calculations in our DFT code, another code. The quickest 26 of 28 steps that were searched afresh in both codes had the same sort of outcome, though in one a search found only a part of the path. Their r²SCAN+rVV10 barriers and other energies differed by a mean 0.018 eV (under 2%), and by at most 0.05 eV but for two reaction energies (0.13 and 0.28 eV), whose searches probably found different products. The other 2 weren't compared. RPBE has no dispersion term, so can put a state that dispersion binds, as it does a large adsorbed molecule, far too high. The methods' agreement is therefore also counted without it."], "members": [{"member": "to *Si (a back bond)", "note": "Its own record lists a doubt. A search for the etchant's first reaction there has a record of its own. Earlier steps pressed their atoms into a tight place, and the value includes the relief of any strain there.", "r²SCAN+rVV10": -5.91, "HSE06-D3(BJ)": -5.65, "rev-vdW-DF2": -5.53, "RPBE": -5.18}, {"member": "to *SiH (a chain bond)", "note": "Its own record lists a doubt. A search for the etchant's first reaction there has a record of its own. Earlier steps pressed their atoms into a tight place, and the value includes the relief of any strain there. It's to the lowest product found. The first search's product gives -4.92 eV in r²SCAN+rVV10.", "r²SCAN+rVV10": -5.01, "HSE06-D3(BJ)": -4.76, "rev-vdW-DF2": -4.57, "RPBE": -3.55}], "agreement": {"margin": 0.03, "all methods but RPBE": {"on_each_member's_sign": {"agree": 2, "disagree": 0}, "on_each_pair's_order": {"agree": 1, "disagree": 0}}, "all methods": {"on_each_member's_sign": {"agree": 2, "disagree": 0}, "on_each_pair's_order": {"agree": 1, "disagree": 0}}, "HSE06-D3(BJ) against r²SCAN+rVV10": {"on_each_member's_sign": {"agree": 2, "disagree": 0}, "on_each_pair's_order": {"agree": 1, "disagree": 0}, "mean_difference": 0.255, "mean_absolute_difference_as_percent_of_the_mean_size": 4.7, "mean_absolute_difference_in_changes_between_members_as_percent_of_their_mean_size": 1.1}, "rev-vdW-DF2 against r²SCAN+rVV10": {"on_each_member's_sign": {"agree": 2, "disagree": 0}, "on_each_pair's_order": {"agree": 1, "disagree": 0}, "mean_difference": 0.41, "mean_absolute_difference_as_percent_of_the_mean_size": 7.5, "mean_absolute_difference_in_changes_between_members_as_percent_of_their_mean_size": 6.7}, "RPBE against r²SCAN+rVV10": {"on_each_member's_sign": {"agree": 2, "disagree": 0}, "on_each_pair's_order": {"agree": 1, "disagree": 0}, "mean_difference": 1.1, "mean_absolute_difference_as_percent_of_the_mean_size": 20.1, "mean_absolute_difference_in_changes_between_members_as_percent_of_their_mean_size": 81.1}}}]}